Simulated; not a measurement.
{"formula": "Ta10SeS3", "space_group": "P4mm", "property": "orbital make-up of the electronic states", "method": {"name": "r²SCAN+rVV10, with Löwdin's projections of the states", "program": "our DFT code", "known_error": "In our tests on 61 crystals, our DFT code and VASP agreed within 0.05 eV on a centre and 1 point on a share nine times in ten, but another choice of orbitals often changes a share by 10 to 60% of itself, and typically moves a centre by 0.1 eV, or by 0.3 for an early metal's d and 0.7 for a metal's p."}, "notes": ["Our DFT code projects the states on free atoms' orbitals, made orthogonal by Löwdin's method, and our own script averages over energy, so counts and shares are approximate.", "A shell's centre is the mean energy of the middle 80% of its filled states, over all its element's atoms, and its marks are the means around their 10% and 90% points. Its count includes its share of the bonds, so a formally empty shell has one too.", "Energies are from the Fermi level, and states are counted down to −17 eV. A shell may have gaps between its marks, so its centre is a mean and needn't be a level. Weight in a distant band can pull a mark far out, and the centre too.", "Densities of states are of both spins, and are converged to about 5%, except beside narrow peaks and in dips. Those at the Fermi level are averaged over about 0.1 eV, so beside a steep edge they take in its tail.", "The rest of the states lies in shells that aren't named, such as most elements' outer s, or in no orbital, as between the atoms. Most metals' empty p shells aren't projected on, so their neighbours' counts and shares take in part of that weight.", "These states are calculated without spin–orbit coupling, which would split Se 4p and Ta 5d."], "structure": {"cell": {"a": 3.309, "c": 22.229}, "sites": [["Ta", "1a", 0, 0, 0], ["Ta", "1a", 0, 0, 0.1453], ["Ta", "1a", 0, 0, 0.4109], ["Ta", "1a", 0, 0, 0.5616], ["Ta", "1a", 0, 0, 0.7108], ["Ta", "1b", 0.5, 0.5, 0.0726], ["Ta", "1b", 0.5, 0.5, 0.2232], ["Ta", "1b", 0.5, 0.5, 0.4889], ["Ta", "1b", 0.5, 0.5, 0.634], ["Ta", "1b", 0.5, 0.5, 0.9252], ["Se", "1a", 0, 0, 0.8697], ["S", "1a", 0, 0, 0.2666], ["S", "1b", 0.5, 0.5, 0.3677], ["S", "1b", 0.5, 0.5, 0.7548]], "relaxed_in": "r²SCAN+rVV10", "starting_structure": "a calculated one from the Alexandria database"}, "values": {"filled_shells": {"Ta 5d": {"electrons_per_atom": 4.0, "centre_eV": -2.41, "lower_mark_eV": -5.9, "upper_mark_eV": -0.6}, "Se 4p": {"electrons_per_atom": 4.3, "centre_eV": -5.11, "lower_mark_eV": -7.4, "upper_mark_eV": -2.5}, "S 3p": {"electrons_per_atom": 4.4, "centre_eV": -5.78, "lower_mark_eV": -7.8, "upper_mark_eV": -3.0}}, "states_at_the_fermi_level_per_eV_per_atom": 0.46, "mean_states_per_eV_per_atom_in_ranges_from_the_fermi_level": {"−1.5 to 0 eV": 0.77, "−0.3 to 0 eV": 0.52, "0 to 0.3 eV": 0.48, "0 to 1.5 eV": 0.58}, "shares_at_the_fermi_level_percent": {"Ta 5d": 85, "S 3p": 4, "Se 4p": 1, "the rest": 10}, "states_at_the_fermi_level_per_eV_per_atom_of_its_element": {"Ta 5d": 0.55, "Se 4p": 0.092, "S 3p": 0.083}}, "ground_state": {"method": "r²SCAN+rVV10", "program": "our DFT code", "energy_above_hull_meV_per_atom": 30, "magnetic_order": "none"}, "notes_on_the_results": {"notes": ["Within 1.5 eV of the Fermi level the density of states, per eV and atom and averaged over about 0.1 eV, is highest (1.08) at −1.15 eV. Within 1.5 eV of the Fermi level it is lowest (0.46) at +0.05 eV."]}, "run_times": {"this_property": ["Our DFT code, r²SCAN+rVV10 single point with density of states (14 atoms, 363 k-points, 1,200-point k-mesh for the density of states): 44 s on 16 vCPUs (AMD EPYC)."]}}